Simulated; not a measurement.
{"formula": "SrCa3Ir", "space_group": "C2/m", "property": "optical response and colour of a metal", "method": {"name": "r²SCAN", "program": "dft", "known_error": "In our tests on 21 metals, its reflectance near 633 nm missed the measured one by 4 percentage points in the median, but by 19 to 28 in copper, TiN and AuAl₂, and in an earlier test by 38 in VN."}, "notes": ["The spectrum is that of independent particles, without local fields or spin–orbit coupling. The free electrons' damping isn't calculated, but taken as 0.1 eV. The transitions between bands are smeared by 0.1 eV, and their lifetimes, which would smooth peaks and dips, are left out.", "A reflectance is a flat surface's at normal incidence, and the colour is that of its mirror reflection in daylight. They and ε are means over polarisations. The film is free-standing and has that mean ε, and the sunlight is AM1.5G. The sphere is far smaller than the wavelength, and a value for a range is a mean over photon energy.", "The lowest plasmon is taken as the first energy at which ε₁ rises through zero with an ε₂ under 2, or under 5 if that zero is sharp. The strongest peak of energy loss can lie far higher. Over 8 eV ε₁ often grazes zero, so the plasmon can be many eV wide, and another zero could have counted. Its energy hasn't been tested against measurement."], "values": {"unscreened_plasma_energy_of_free_electrons_eV": 2.64, "least_unscreened_plasma_energy_over_polarisations_eV": 2.46, "polarisation_of_plasmon_and_onset": "in the direction in which the crystal conducts best", "lowest_plasmon_eV": 8.81, "interband_onset_eV": null, "reflectance_percent": {"450 nm": 43, "550 nm": 46, "633 nm": 56, "650 nm": 58}, "permittivity_at_633_nm": {"ε1": -4.9, "ε2": 7.6}, "interband_ε2": {"0.5 eV": 41, "0.75 eV": 42, "1 eV": 38, "1.25 eV": 21, "1.5 eV": 12, "2 eV": 7.3, "3 eV": 5.7, "5 eV": 3.3}, "plasmonic_quality_−ε1/ε2_at_633_nm": 0.64, "colour_CIELAB": {"L*": 75, "a*": 5, "b*": 5, "C*": 7}, "sunlight_absorbed_by_an_opaque_piece_percent": 42, "daylight_through_a_10_nm_film_percent": 50, "width_of_hyperbolic_range_eV": 0.0, "absorption_of_a_small_sphere_in_water_um2_per_um3": {"400 to 700 nm": 38, "700 to 1350 nm": 7.5}, "mean_interband_ε2_from_800_to_2500_nm": 31}, "structure": {"cell": {"a": 12.513, "b": 9.052, "c": 8.411, "beta": 131.89}, "sites": [["Sr", "4i", 0.0535, 0, 0.3506], ["Ca", "4i", 0.4477, 0, 0.7626], ["Ca", "8j", 0.2408, 0.3028, 0.8045], ["Ir", "4i", 0.2562, 0, 0.8873]], "relaxed_in": "r²SCAN", "starting_structure": "a calculated one from the Alexandria database"}, "ground_state": {"method": "r²SCAN", "program": "dft", "energy_above_hull_meV_per_atom": 16, "magnetic_order": "none"}, "notes_on_the_results": {"notes": ["The free electrons' plasma energy is 2.64 eV (3.0 at 5° from c, 2.5 nearly perpendicular to the bc plane and 2.5 along b). The plasmon is given for light polarised in the direction in which the crystal conducts best. That polarisation's ε₁ first rises through zero at 4.09 eV, but with an ε₂ of 2.8 that is too damped to count as a plasmon. With such a loss a zero counts only if its width is under a fifth of its energy, and this one's width is 0.98 eV. The lowest zero that is sharp, or has little loss, is the plasmon at 8.81 eV.", "For light polarised in the direction in which the crystal conducts best, the ε₂ of the transitions between bands is already over 1 at 0.3 eV, the lowest energy that is looked at, so no onset is given. A clear window, in which it stays under 1 just above the plasmon, is looked for only where the plasmon lies under 5 eV.", "At 633 nm, depending on the polarisation, the reflectance runs from 53 to 62%, a contrast of 10 points by the unrounded values.", "The absorption of a small sphere of it in water has no strong, clear peak between 0.5 and 5 eV, but rises to 104 μm² per μm³ by 5 eV. The sphere's plasmon needs ε₁ near −3.5 and a small ε₂.", "From 0.48 eV to 0.91 eV, ε₁ is negative for one polarisation and positive for another, and that is the widest of several such stretches. But to count as hyperbolic it has to be larger in size than ε₂ in both, and no such range is 0.05 eV wide. Within that stretch it comes nearest at 0.82 eV, where ε is −6.2 + 48i at 10° from c and 5.7 + 41i at 32° from a."]}, "run_times": {"this_property": ["r²SCAN single point with independent-particle optics (10 atoms, 180 k-points, 202 bands, k·p interpolation between the k-points): 64 s on 16 vCPUs (AMD EPYC)."]}}